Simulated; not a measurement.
{"step": "the O vacancy + H₂ → 2 H on its cations", "site": "a vacancy of O", "place": "0.3 Å into the amorphous InGa₃Zn₂O₈ from interface 1, amorphous InGa₃Zn₂O₈ under amorphous Al₂O₃", "stack": "amorphous Al₂O₃ on amorphous InGa₃Zn₂O₈", "series": ["the reactions of one O vacancy (at O216, a vacancy of O) in a stack of amorphous Al₂O₃ on amorphous InGa₃Zn₂O₈, by the reagent", "the step the O vacancy + H₂ → 2 H on its cations, at the O vacancy of amorphous InGa₃Zn₂O₈ in a stack of amorphous Al₂O₃ on amorphous InGa₃Zn₂O₈, by its depth at interface 1, amorphous InGa₃Zn₂O₈ under amorphous Al₂O₃", "the O vacancy + H₂ → 2 H on its cations, at the vacancy that O216 leaves in a stack of amorphous Al₂O₃ on amorphous InGa₃Zn₂O₈, and in stacks made from the same glass, by the channel's share of In among In and Ga"], "model": "The clean cell has 270 atoms and is 11.0 × 11.0 Å in the plane. It repeats 14 Å of amorphous InGa₃Zn₂O₈ and 11 Å of amorphous Al₂O₃, with no vacuum. The periodic stack has 14 Å of amorphous InGa₃Zn₂O₈ and 11 Å of amorphous Al₂O₃, with two abrupt interfaces and no hydrogen. Both glasses were melted and quenched together, with walls to keep their cations from mixing, on the learned potential NEP89, and then annealed on the learned potential PET-MAD, while a restraint kept the layers from polarising along the normal. This one was chosen from 8 that r²SCAN relaxed, by their energies, gaps, built-in fields and odd coordinations. It was quenched as InGaZnO₄, and Ga then replaced half of the In, evenly in depth and on the sites with fewer neighbours. r²SCAN aged it by keeping whichever of 1022 local disturbances lowered it, and relaxed its atoms and its period at a fixed area. The glass rearranged on that replacement, with atoms moving by up to 2.2 Å, so a site may have other neighbours than in the InGaZnO₄ stack. It is one model of many possible local structures.", "method": "Plane-wave PAW DFT in our DFT code, with waves that fade out about a cutoff of 510 eV and end at 561, the one k-point (¼, ¼, ¼) and 0.01 eV of Gaussian smearing. A model of springs sketched routes for this step, with its possible partners and the sides from which they meet. PET-MAD and another learned potential followed those, and proposed 3 routes. The meta-GGA r²SCAN took a single point at each one's top, and relaxed the ends of the lowest 2, with all atoms free in a fixed lattice. It ran a climbing-image nudged elastic band of five inner images on 2 of them, and the one with about the lowest top is given, with a preference for the named bonds and for low ends. The screened hybrid HSE06 then relaxed that route's ends and band again. The values in the double range-separated hybrid HISS are single points on HSE06's structures. The values in r²SCAN+rVV10 and the GGA RPBE are single points on r²SCAN's structures. The periodic images of each stage's fitted dipole are removed by this study's own model of layered dielectrics. Every functional's start, top and end were solved with a search for lower electronic states. This is one step at one site of one model, and another mechanism can be lower. The energies have no vibrations, tunnelling or temperature.", "known_errors": "Against 10 measured activation energies of H₂'s reaction with dangling bonds and of the H's loss, with zero-point terms, HSE06 was 0.35 eV off on average (16% of their size). That missed our marks, but beat predicting no change between like cases. The others' mean misses were: HISS 0.36 eV (17%), r²SCAN 0.39 eV (18%). At the Si and Ge of a channel, its barriers counted from H₂ in the gas were on average 0.33 eV too low (21%), and its energies to free an H atom 0.48 eV too high (18%). Some of the measured barriers count from H₂ dissolved in the oxide, which could move that first error by 0.1 eV (6%) either way. Those are all in Si, SiGe, SiC or SiO₂, and no other material's, passivant's or step's energy was checked. In 162 cases drawn at random, a wider search from another seed found a top over 0.1 eV lower in r²SCAN for 11, by up to 1.05 eV (65% of its barrier). In 124 cases, VASP's r²SCAN barrier on the same structures differed by 0.01 eV on average (0.9%). A site alone was relaxed once from the clean stack's structure, with no search for lower forms. ", "notes": ["In r²SCAN another route's end, with the products placed otherwise, lies 0.56 eV under this one's, so the barrier from there is that much higher."], "conventions": "The reaction energy is the end's less the start's. Each is this route's own local minimum, with the reactants or the products side by side, and their lowest form can lie well under it. Atoms keep their numbers in the clean stack, but for added ones and the site's own H, which follow those, and z runs across the layers. Each near atom is given in one periodic image, so a bond may cross the cell's edge. An IAO charge is an atom's charge in our DFT code's intrinsic atomic orbitals.", "bonds_in_HSE06": {"broken": ["Ga11–Zn47", "O98–Al192", "H271–H272"], "formed": ["Ga11–H272", "Zn47–O204", "Zn47–H272", "Al179–H271", "Al192–H271"]}, "barrier_eV": {"HSE06": 1.4, "HISS": 1.53, "r²SCAN": 1.39, "r²SCAN+rVV10": 1.4, "RPBE": 1.35}, "reverse_barrier_eV": {"HSE06": 0.79, "HISS": 0.96, "r²SCAN": 0.75, "r²SCAN+rVV10": 0.74, "RPBE": 0.57}, "reaction_energy_eV": {"HSE06": 0.61, "HISS": 0.58, "r²SCAN": 0.65, "r²SCAN+rVV10": 0.66, "RPBE": 0.78}, "eV over the neutral site alone and H₂ in the gas": {"start": {"HSE06": 0.47, "HISS": 0.41, "r²SCAN": 0.38, "r²SCAN+rVV10": 0.26, "RPBE": 0.84}, "top": {"HSE06": 1.88, "HISS": 1.95, "r²SCAN": 1.77, "r²SCAN+rVV10": 1.65, "RPBE": 2.19}, "end": {"HSE06": 1.08, "HISS": 0.99, "r²SCAN": 1.02, "r²SCAN+rVV10": 0.92, "RPBE": 1.62}}, "agreement_of_the_functionals": {"spread_of_the_barrier": "0.18 eV, or 13% of HSE06's barrier", "all_give_the_reaction_energy_one_sign": true}, "paths": {"HSE06": {"distance_along_it_angstrom": [0.0, 1.19, 2.45, 3.57, 4.65, 5.49, 6.21], "uncorrected_energy_eV": [0.0, 0.18, 0.41, 0.48, 1.4, 0.75, 0.61], "lengths_angstrom": {"Ga11–Zn47": [2.38, 2.41, 2.42, 2.43, 2.67, 3.08, 3.16], "Ga11–H271": [2.85, 2.91, 3.03, 2.97, 2.6, 2.68, 2.57], "Ga11–H272": [2.64, 2.45, 2.35, 2.27, 1.76, 1.59, 1.61], "Zn47–O204": [2.95, 2.32, 2.21, 2.15, 2.14, 2.1, 2.19], "Zn47–H272": [2.91, 2.63, 2.47, 2.37, 1.85, 1.66, 1.66], "O98–Al192": [1.86, 1.88, 1.87, 1.87, 2.05, 2.29, 2.43], "Al179–H271": [2.89, 2.77, 2.5, 2.26, 1.93, 1.78, 1.83], "Al192–H271": [4.5, 4.06, 3.09, 2.45, 1.97, 1.75, 1.76], "H271–H272": [0.75, 0.75, 0.75, 0.76, 1.12, 1.89, 2.28]}}, "r²SCAN": {"distance_along_it_angstrom": [0.0, 0.8, 1.71, 2.85, 3.94, 4.92, 6.34], "uncorrected_energy_eV": [0.0, 0.08, 0.27, 0.39, 0.54, 1.39, 0.64], "lengths_angstrom": {"Ga11–Zn47": [2.36, 2.39, 2.4, 2.41, 2.42, 2.66, 3.15], "Ga11–H271": [2.87, 2.94, 2.93, 3.05, 2.89, 2.59, 2.55], "Ga11–H272": [2.62, 2.5, 2.38, 2.34, 2.21, 1.75, 1.61], "Zn47–O204": [2.93, 2.51, 2.21, 2.19, 2.13, 2.13, 2.17], "Zn47–H272": [2.89, 2.68, 2.55, 2.44, 2.31, 1.83, 1.65], "O98–Al192": [1.87, 1.88, 1.88, 1.87, 1.88, 2.07, 2.47], "Al179–H271": [2.88, 2.92, 2.66, 2.49, 2.23, 1.92, 1.82], "Al192–H271": [4.48, 4.34, 3.7, 2.89, 2.41, 1.96, 1.75], "H271–H272": [0.74, 0.75, 0.75, 0.76, 0.76, 1.15, 2.26]}}}, "hydrogen's_vibrations_in_r²SCAN": {"moving_atoms_with_all_others_held": ["H271", "H272"], "harmonic_modes_per_cm": {"start": [240, 344, 523, 548, 602, 4327], "top": ["560i", 702, 954, 1031, 1266, 1449], "end": [494, 782, 837, 1322, 1494, 2055], "H₂ in the gas": [4437]}, "zero_point_energy_to_add_eV": {"barrier": {"H": -0.073, "D": -0.052}, "top_over_H₂_in_the_gas": {"H": 0.06, "D": 0.04}, "reverse_barrier": {"H": -0.098, "D": -0.069}, "reaction_energy": {"H": 0.025, "D": 0.018}}}, "rates": {"about": "Estimates as (kT/h) exp(−barrier/kT), with any zero-point term above, and with no entropy or tunnelling. They are for atoms that already lie as at that end, so the supply of a reactant isn't in them. A barrier under 0.15 eV has none, nor has a path with no top between its ends, or an end that is held or that lies over a dip. The isotope ratio is from the harmonic partition functions of the modes above. An error of 0.1 eV is a factor of 18 at 125 °C, and of 6 at 400 °C.", "forward at 125 °C": {"log10_per_second": {"HSE06": -3.9, "HISS": -5.5, "r²SCAN": -3.8, "r²SCAN+rVV10": -3.9, "RPBE": -3.2}, "spread_in_decades": 2.3, "rate_over_that_with_D_for_every_moving_H": 3.3}, "forward at 400 °C": {"log10_per_second": {"HSE06": 3.2, "HISS": 2.2, "r²SCAN": 3.3, "r²SCAN+rVV10": 3.2, "RPBE": 3.6}, "spread_in_decades": 1.4, "rate_over_that_with_D_for_every_moving_H": 2.5}, "reverse at 125 °C": {"log10_per_second": {"HSE06": 4.2, "HISS": 2.0, "r²SCAN": 4.7, "r²SCAN+rVV10": 4.8, "RPBE": 6.9}, "spread_in_decades": 4.9, "rate_over_that_with_D_for_every_moving_H": 2.5}, "reverse at 400 °C": {"log10_per_second": {"HSE06": 8.0, "HISS": 6.7, "r²SCAN": 8.3, "r²SCAN+rVV10": 8.3, "RPBE": 9.6}, "spread_in_decades": 2.9, "rate_over_that_with_D_for_every_moving_H": 1.9}}, "electrons_in_HSE06": {"gap of amorphous InGa₃Zn₂O₈, eV": 2.86, "start": {"iao_charges": {"H271": 0.03, "H272": -0.01, "Ga11": 0.39, "Al179": 1.28, "Zn47": 1.33}, "localised orbitals over the valence edge of amorphous InGa₃Zn₂O₈": [{"eV": 1.41, "spin": "both", "filling": 1.0, "largest_shares": {"Zn47": 0.25, "Ga11": 0.24, "O193": 0.07, "O101": 0.07}}]}, "top": {"iao_charges": {"H271": -0.23, "H272": -0.06, "Ga11": 0.66, "Al179": 1.22, "Zn47": 1.44}, "localised orbitals over the valence edge of amorphous InGa₃Zn₂O₈": [{"eV": 1.56, "spin": "both", "filling": 1.0, "largest_shares": {"H271": 0.26, "H272": 0.13, "Zn47": 0.1, "Ga11": 0.1}}]}, "end": {"iao_charges": {"H271": -0.29, "H272": -0.34, "Ga11": 0.96, "Al179": 1.21, "Zn47": 1.53}, "localised orbitals over the valence edge of amorphous InGa₃Zn₂O₈": [{"eV": 0.17, "spin": "both", "filling": 1.0, "largest_shares": {"H271": 0.2, "O236": 0.11, "O112": 0.09, "H272": 0.07}}]}}, "ends_in_HSE06": {"start": [{"atom": "H271", "bonds_angstrom": {"H272": 0.746}}, {"atom": "H272", "bonds_angstrom": {"H271": 0.746}}, {"atom": "Ga11", "bonds_angstrom": {"O193": 1.861, "O106": 1.876, "O101": 1.974, "Zn47": 2.381}, "bond_angles_degrees": [97.0, 98.0, 106.5, 112.1, 115.0, 123.5]}, {"atom": "Al179", "bonds_angstrom": {"O112": 1.743, "O134": 1.761, "O62": 1.77, "O106": 1.777}, "bond_angles_degrees": [94.8, 99.2, 101.7, 110.8, 113.0, 136.2]}, {"atom": "Zn47", "bonds_angstrom": {"O246": 1.97, "O226": 2.094, "O240": 2.172, "Ga11": 2.381}, "bond_angles_degrees": [72.1, 102.3, 102.8, 112.9, 128.2, 136.2]}], "end": [{"atom": "H271", "bonds_angstrom": {"Al192": 1.756, "Al179": 1.826}, "bond_angles_degrees": [101.7]}, {"atom": "H272", "bonds_angstrom": {"Ga11": 1.609, "Zn47": 1.659}, "bond_angles_degrees": [150.6]}, {"atom": "Ga11", "bonds_angstrom": {"H272": 1.609, "O106": 1.808, "O193": 1.815, "O101": 1.907}, "bond_angles_degrees": [91.3, 97.7, 101.6, 116.8, 122.6, 125.4]}, {"atom": "Al179", "bonds_angstrom": {"O112": 1.76, "O62": 1.803, "H271": 1.826, "O134": 1.842, "O106": 1.855}}, {"atom": "Zn47", "bonds_angstrom": {"H272": 1.659, "O246": 1.933, "O240": 2.004, "O204": 2.19, "O226": 2.2}}]}, "near_atoms_in_HSE06_angstrom": {"start": {"H272": [0.4, 0.18, -2.21], "H271": [1.09, 0.45, -2.12], "Ga11": [0.35, -1.51, -0.18], "Zn47": [-1.28, 0.2, 0.17], "O106": [2.2, -1.2, -0.13], "O246": [-1.98, 0.95, -1.51], "Al179": [2.75, 0.44, 0.25], "O226": [-1.14, 1.88, 1.41], "Al192": [0.52, 2.01, 2.07], "O215": [0.53, 0.33, 2.87], "O101": [0.17, -2.37, 1.59], "Al164": [-0.56, -1.09, 2.63], "O240": [-2.1, -0.33, 2.12], "Ga3": [-0.98, 2.58, -1.79], "O193": [-0.12, -2.79, -1.44], "O62": [2.15, 1.79, 1.23], "O112": [3.04, 0.89, -1.41], "O138": [0.68, 3.1, -1.14], "Ga18": [-2.36, -0.42, -2.7], "Al153": [-2.79, 1.35, 2.34], "O204": [-3.94, -1.01, 0.54], "O85": [-0.97, -0.45, -3.9], "Zn59": [2.47, 2.66, -1.85], "O253": [-3.02, -2.02, -2.05], "Zn44": [-1.79, -3.58, -1.02], "In31": [3.68, -1.19, -1.8], "O134": [4.26, 0.13, 1.09], "O266": [-0.54, 2.54, -3.59], "Al178": [1.14, -3.86, 1.64], "O98": [1.42, 2.6, 3.58], "Ga6": [0.01, 1.08, -4.63], "O75": [1.71, 0.24, -4.57], "O264": [1.26, -4.77, 0.18]}, "top, those over 0.1 Å from the start": {"H272": [0.0, 0.0, 0.0], "H271": [0.72, 0.84, 0.18], "Ga11": [0.37, -1.7, -0.24], "Zn47": [-1.83, -0.23, 0.11], "Al179": [2.61, 0.48, 0.24], "Al192": [0.58, 1.95, 1.81], "O215": [0.6, 0.33, 2.75], "O193": [-0.17, -2.88, -1.51], "O62": [2.34, 1.94, 1.24], "O204": [-3.81, -0.94, 0.47], "O75": [1.72, 0.2, -4.4]}, "end, those over 0.1 Å from the start": {"H272": [-0.75, -0.9, -0.44], "H271": [0.76, 0.65, 0.27], "Ga11": [0.52, -1.86, -0.24], "Zn47": [-1.92, 0.1, 0.19], "O106": [2.24, -1.32, -0.17], "Al179": [2.57, 0.45, 0.25], "O226": [-1.26, 1.87, 1.33], "Al192": [0.54, 1.82, 1.56], "O193": [-0.1, -3.0, -1.51], "O62": [2.35, 1.94, 1.25], "O112": [2.94, 0.84, -1.43], "O204": [-3.84, -0.91, 0.48], "O134": [4.18, 0.06, 1.06], "Al178": [1.17, -3.88, 1.74], "O98": [1.6, 2.62, 3.6], "O75": [1.72, 0.21, -4.42]}}, "other_routes_in_r²SCAN": ["Its top lies 0.59 eV over the given one's."], "run_times": ["r²SCAN relaxation in our DFT code (270 atoms): 85 s on 16 vCPUs (AMD EPYC).", "r²SCAN single point with a search for lower states in our DFT code, 5 runs (269 to 271 atoms): 137 to 212 s each on 16 vCPUs (AMD EPYC, Intel Xeon).", "sketches of the reaction's routes from a model of springs: 5 s on 2 vCPUs (AMD EPYC).", "searches for saddles and their ends with a learned potential, and not DFT (271 atoms): 53 s on one shared H100.", "r²SCAN single point in our DFT code, 3 runs (271 atoms): 40 to 65 s each on 16 vCPUs (AMD EPYC).", "r²SCAN relaxation of a reaction's end in our DFT code, 5 runs (269 to 271 atoms): 102 to 141 s each on 16 vCPUs (AMD EPYC, Intel Xeon).", "search of the reaction's routes with the learned potential PET-MAD (271 atoms): 1,120 s on 16 vCPUs (AMD EPYC).", "r²SCAN elastic band in our DFT code, 2 runs (271 atoms): 1,161 to 2,312 s each on 16 vCPUs (AMD EPYC).", "HSE06 relaxation in our DFT code (270 atoms): 25 s on one H200.", "HSE06 single point with a search for lower states in our DFT code (270 atoms): 588 s on 32 vCPUs (AMD EPYC).", "HSE06 relaxation of a reaction's end in our DFT code, 2 runs (271 atoms): 15 to 17 s each on one H100.", "HSE06 elastic band in our DFT code (271 atoms): 124 s on one H200.", "HSE06 single point with a search for lower states in our DFT code, 2 runs (269 to 271 atoms): 34 to 39 s each on one H200.", "HSE06 single point with a search for lower states in our DFT code, 2 runs (271 atoms): 39 to 40 s each on one H100.", "HSE06 relaxation of a reaction's end in our DFT code (269 atoms): 19 s on one H200.", "HISS single point with a search for lower states in our DFT code, 3 runs (269 to 271 atoms): 52 to 59 s each on one H200.", "HISS single point with a search for lower states in our DFT code (270 atoms): 559 s on 32 vCPUs (AMD EPYC).", "HISS single point with a search for lower states in our DFT code (271 atoms): 55 s on one H100.", "RPBE single point with a search for lower states in our DFT code, 5 runs (269 to 271 atoms): 113 to 131 s each on 16 vCPUs (AMD EPYC).", "r²SCAN+rVV10 single point with a search for lower states in our DFT code, 5 runs (269 to 271 atoms): 144 to 170 s each on 16 vCPUs (AMD EPYC, Intel Xeon).", "r²SCAN displacements of hydrogen in our DFT code, 3 runs (271 atoms): 366 to 512 s each on 16 vCPUs (AMD EPYC)."]}